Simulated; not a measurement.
{"formula": "ZnSiSb2", "space_group": "I-42d", "property": "electronic permittivity and Born charges", "method": {"name": "HSE06 perturbation theory, with the ions held, on the structure from r²SCAN+rVV10", "program": "dft", "known_error": "In our tests of HSE06 on 19 crystals without moments, the electronic permittivity was typically 2% from the measured one, and at worst 35% too low."}, "notes": ["Those differ slightly, which adds to the error of any difference between the runs, and can by itself fail a check.", "The structure's stability wasn't tested in HSE06.", "The values leave out spin–orbit coupling.", "The remaining notes are on the crystal's structure and ground state.", "Without spin–orbit coupling, a narrow gap in r²SCAN+rVV10 of a compound of Sb, Te, Hg or Tl can be too wide as well as too narrow.", "With spin–orbit coupling a gap in r²SCAN+rVV10 is usually too narrow, so it needn't be nearer the real one than the gap without."], "caution": "Some of these results are doubtful; see the notes after them.", "structure": {"cell": {"a": 6.038, "c": 11.898}, "sites": [["Zn", "4a", 0, 0, 0], ["Si", "4b", 0, 0, 0.5], ["Sb", "8d", 0.2541, 0.25, 0.125]], "relaxed_in": "r²SCAN+rVV10", "starting_structure": "a calculated one from the Alexandria database"}, "values": {"electronic_permittivity": null, "refractive_index": null, "principal_refractive_indices": null, "birefringence": null, "reflectance_below_the_gap": null, "electronic_polarisability_Å3_per_formula_unit": null, "electronic_permittivity_tensor": null, "born_charges_e": null}, "ground_state": {"method": "r²SCAN+rVV10", "program": "dft", "energy_above_hull_meV_per_atom": 40, "magnetic_order": "none"}, "notes_on_the_results": {"notes": ["The numbers that follow are only as calculated, and are too unsure to count as results. The response to a field didn't converge with the k-points of our usual mesh, nor with those of a finer one.", "Electronic permittivity ε∞, with the ions held: 12.33 in the plane of a and b and 12.50 along c, with a mean of 12.39. Well below the gap and above the vibrations, the mean gives a refractive index of 3.519, and the birefringence is 0.024, with the higher index for a field along c.", "Born charges in e, as means over directions: Zn +1.53, Si +0.87, Sb −1.20 (principal values −1.63, −1.18 and −0.78).", "Where the gap without exact exchange is narrow or closed, as it is here, HSE06's electronic permittivity can be far off."]}, "run_times": {"this_property": ["HSE06 single point (8 atoms, 36 k-points): 16 s on 16 vCPUs (AMD EPYC).", "HSE06 DFPT permittivity and Born charges with their ground state (8 atoms, 36 k-points): 12 min on 16 vCPUs (AMD EPYC).", "HSE06 DFPT permittivity and Born charges with their ground state (8 atoms, 147 k-points): 48 min on 32 vCPUs (AMD EPYC).", "r²SCAN DFPT permittivity and Born charges with their ground state (8 atoms, 36 k-points): 1.7 min on 4 vCPUs (AMD EPYC).", "r²SCAN DFPT permittivity and Born charges with their ground state (8 atoms, 147 k-points): 93 s on 16 vCPUs (AMD EPYC).", "r²SCAN DFPT permittivity and Born charges with their ground state (8 atoms, 5×5×5 k-mesh, 9×9×9 k-mesh for the density and further k-points of its own for the field's response): 1.9 min on 16 vCPUs (AMD EPYC).", "Together these used 30 vCPU-hours."]}}